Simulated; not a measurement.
{"series": "HfI3* → HfI2* + I*, on the clean faces of conductors", "what_changes": "the face", "about": "These values are gathered from the members' own records, and the series may have further members that aren't given here. A pair of members is compared in the methods that have both. The methods disagree on it if two put it in opposite orders, each by more than any stated margin, and it's otherwise too close to tell if one is within that margin. Signs are counted likewise. A percentage is null where the mean size is within the margin. Agreement between methods doesn't show that they're right.", "quantities": [{"quantity": "the reaction's energy, in eV", "methods_and_checks": ["Plane-wave PAW DFT. rev-vdW-DF2 made the structures and vibrations, from starts that learned potentials proposed, and r²SCAN+rVV10, optB88-vdW and RPBE are single points on those structures. optB88-vdW is close kin to rev-vdW-DF2, so their agreement shows little, and RPBE has no dispersion, so it binds large fragments too weakly. A star marks what is adsorbed. Each fragment is alone in its cell on a clean face, where a film that grows is crowded and rough. Energies are electronic, with no zero-point energy unless they say so. Against 9 binding energies of H, O and small molecules on Ru, Rh and Ir, derived from measurements, the mean absolute error was 0.33 eV (29% of the mean size) in rev-vdW-DF2, 0.49 (43%) in r²SCAN+rVV10, 0.33 (29%) in optB88-vdW and 0.29 (25%) in RPBE. In rev-vdW-DF2, all of them were too strong. RPBE's error is mostly that of NH₃ and two alkanes, which it binds too weakly or not at all. In rev-vdW-DF2, 7 differences between them of over 0.2 eV (0.61 on average) were 25% off, and 100% had the right sign. So rev-vdW-DF2 missed our pass mark (0.2 eV and 25%, with differences under 50% off and 85% right in sign). Trends between faces are barely tested. No measured case had a halogen, a precursor or a large ligand, or was on Mo or a compound. In all 26 whole reactions that were checked against tabulated enthalpies (of metal halides, carbonyls and RuO₄), all four methods put the way from the gaseous precursor to the film too far uphill, by a mean 1.6 to 1.9 eV a molecule (47% to 57% of the mean size). Their spread doesn't show this error, and how it's shared among the steps is unknown."], "members": [{"member": "HfN(100)", "rev-vdW-DF2": -0.07, "r²SCAN+rVV10": -0.09, "optB88-vdW": -0.13, "RPBE": -0.28}, {"member": "HfSi(210)", "rev-vdW-DF2": 0.57, "r²SCAN+rVV10": 0.65, "optB88-vdW": 0.53, "RPBE": 0.38}], "agreement": {"margin": 0.05, "all methods but RPBE": {"on_each_member's_sign": {"agree": 2, "disagree": 0}, "on_each_pair's_order": {"agree": 1, "disagree": 0}}, "all methods": {"on_each_member's_sign": {"agree": 2, "disagree": 0}, "on_each_pair's_order": {"agree": 1, "disagree": 0}}, "r²SCAN+rVV10 against rev-vdW-DF2": {"on_each_member's_sign": {"agree": 2, "disagree": 0}, "on_each_pair's_order": {"agree": 1, "disagree": 0}, "mean_difference": 0.03, "mean_absolute_difference_as_percent_of_the_mean_size": 15.6, "mean_absolute_difference_in_changes_between_members_as_percent_of_their_mean_size": 15.6}, "optB88-vdW against rev-vdW-DF2": {"on_each_member's_sign": {"agree": 2, "disagree": 0}, "on_each_pair's_order": {"agree": 1, "disagree": 0}, "mean_difference": -0.05, "mean_absolute_difference_as_percent_of_the_mean_size": 15.6, "mean_absolute_difference_in_changes_between_members_as_percent_of_their_mean_size": 3.1}, "RPBE against rev-vdW-DF2": {"on_each_member's_sign": {"agree": 2, "disagree": 0}, "on_each_pair's_order": {"agree": 1, "disagree": 0}, "mean_difference": -0.2, "mean_absolute_difference_as_percent_of_the_mean_size": 62.5, "mean_absolute_difference_in_changes_between_members_as_percent_of_their_mean_size": 3.1}}}, {"quantity": "the barrier, as the rise from the reactants to the highest of them, the top and the products, in eV", "methods_and_checks": ["Plane-wave PAW DFT. rev-vdW-DF2 made the structures and vibrations, from starts that learned potentials proposed, and r²SCAN+rVV10, optB88-vdW and RPBE are single points on those structures. optB88-vdW is close kin to rev-vdW-DF2, so their agreement shows little, and RPBE has no dispersion, so it binds large fragments too weakly. A star marks what is adsorbed. Each fragment is alone in its cell on a clean face, where a film that grows is crowded and rough. Energies are electronic, with no zero-point energy unless they say so. Against 15 barriers of small molecules on Ru, Rh, Ir and NiAl, derived from measurements (three are those of functionals that match molecular beams, one of them RPBE), the mean absolute error was 0.41 eV (46% of the mean size) in rev-vdW-DF2, 0.50 (55%) in r²SCAN+rVV10, 0.35 (39%) in optB88-vdW and 0.16 (18%) in RPBE. On average rev-vdW-DF2 put the 7 from the gas 0.56 eV (77%) too low, the 5 splittings on the surface 0.29 eV (31%) too low and the 3 recombinations 0.28 eV (22%) too high. In rev-vdW-DF2, 29 differences between them of over 0.2 eV (0.87 on average) were 58% off, and 86% had the right sign. So rev-vdW-DF2 missed our pass mark (0.2 eV and 25%, with differences under 50% off and 85% right in sign). RPBE met it. Trends between faces are barely tested. No measured case had a halogen, a precursor or a large ligand, or was on Mo or a silicide. In all 26 whole reactions that were checked against tabulated enthalpies (of metal halides, carbonyls and RuO₄), all four methods put the way from the gaseous precursor to the film too far uphill, by a mean 1.6 to 1.9 eV a molecule (47% to 57% of the mean size). Their spread doesn't show this error, and how it's shared among the steps is unknown."], "members": [{"member": "HfN(100)", "rev-vdW-DF2": 0.19, "r²SCAN+rVV10": 0.26, "optB88-vdW": 0.15, "RPBE": 0.22}, {"member": "HfSi(210)", "rev-vdW-DF2": 0.57, "r²SCAN+rVV10": 0.65, "optB88-vdW": 0.53, "RPBE": 0.45}], "agreement": {"margin": 0.05, "all methods but RPBE": {"on_each_member's_sign": {"agree": 2, "disagree": 0}, "on_each_pair's_order": {"agree": 1, "disagree": 0}}, "all methods": {"on_each_member's_sign": {"agree": 2, "disagree": 0}, "on_each_pair's_order": {"agree": 1, "disagree": 0}}, "r²SCAN+rVV10 against rev-vdW-DF2": {"on_each_member's_sign": {"agree": 2, "disagree": 0}, "on_each_pair's_order": {"agree": 1, "disagree": 0}, "mean_difference": 0.075, "mean_absolute_difference_as_percent_of_the_mean_size": 19.7, "mean_absolute_difference_in_changes_between_members_as_percent_of_their_mean_size": 2.6}, "optB88-vdW against rev-vdW-DF2": {"on_each_member's_sign": {"agree": 2, "disagree": 0}, "on_each_pair's_order": {"agree": 1, "disagree": 0}, "mean_difference": -0.04, "mean_absolute_difference_as_percent_of_the_mean_size": 10.5, "mean_absolute_difference_in_changes_between_members_as_percent_of_their_mean_size": 0.0}, "RPBE against rev-vdW-DF2": {"on_each_member's_sign": {"agree": 2, "disagree": 0}, "on_each_pair's_order": {"agree": 1, "disagree": 0}, "mean_difference": -0.045, "mean_absolute_difference_as_percent_of_the_mean_size": 19.7, "mean_absolute_difference_in_changes_between_members_as_percent_of_their_mean_size": 39.5}}}]}